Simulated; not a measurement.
{"formula": "K2CeNb5O15", "space_group": "P4/mbm", "property": "orbital make-up of the electronic states", "method": {"name": "r²SCAN+U (U = 1 eV on Ce), with Löwdin's projections of the states", "program": "dft", "known_error": "We haven't tested it with a U on an f shell, and without a U another choice of orbitals often changes a share by 10 to 60% of itself, and typically moves a centre by 0.1 eV, or by 0.3 for an early metal's d and 0.7 for a metal's p."}, "notes": ["The DFT code projects the states on free atoms' orbitals, made orthogonal by Löwdin's method, and our own script averages over energy, so counts and shares are approximate.", "A shell's centre is the mean energy of the middle 80% of its filled states, over all its element's atoms, and its marks are the means around their 10% and 90% points. Its count includes its share of the bonds, so a formally empty shell has one too.", "What a shell has below the lowest energy that is counted, as in the 2s bands of N, O and F, is left out, so its count can be short.", "Energies are from the valence-band top, and states are counted down to −12 eV, or −17 for K 3p. A shell may have gaps between its marks, so its centre is a mean and needn't be a level. Weight in a distant band can pull a mark far out, and the centre too.", "The U lowers the filled states of the shell that it acts on and raises the empty ones, so these figures depend on its size.", "The shares of the highest filled and the lowest empty state are means over any states that are degenerate with them. Those within 0.3 eV can differ, since a flatter band nearby can outweigh that state.", "The rest of the states lies in shells that aren't named, such as most elements' outer s, or in no orbital, as between the atoms. Most metals' empty p shells aren't projected on, so their neighbours' counts and shares take in part of that weight.", "The d shell of Ce is wide enough to take in part of the neighbours' states, so its weight in the filled states can be too high.", "These states are calculated without spin–orbit coupling, which would split Ce 4f.", "The remaining notes are on the crystal's structure and ground state.", "In our tests on UO₂, CeO₂ and CeF₃, the gap in r²SCAN+U was about 1 to 3 eV too narrow (against the measured gaps in Chen and Kaltsoyannis, J. Phys. Chem. C 126, 11426, 2022; Lukens et al., Chemical Science, 2023; and Itoh et al., Journal of Luminescence, 2009).", "r²SCAN+U can choose the wrong magnetic order, or give one to a crystal that really has none."], "caution": "The crystal's structure or ground state is in some doubt; see the notes after the results.", "structure": {"cell": {"a": 12.607, "c": 3.916}, "sites": [["K", "4g", 0.1708, 0.6708, 0], ["Ce", "2a", 0, 0, 0], ["Nb", "2c", 0, 0.5, 0.5], ["Nb", "8j", 0.0763, 0.214, 0.5], ["O", "2d", 0, 0.5, 0], ["O", "4h", 0.2836, 0.7836, 0.5], ["O", "8i", 0.0791, 0.1925, 0], ["O", "8j", 0.0016, 0.6574, 0.5], ["O", "8j", 0.0602, 0.867, 0.5]], "relaxed_in": "r²SCAN+U (U = 1 eV on Ce)", "starting_structure": "a calculated one from the Materials Project"}, "values": {"filled_shells": {"K 3p": {"electrons_per_atom": 6.0, "centre_eV": -13.42, "lower_mark_eV": -13.5, "upper_mark_eV": -13.3}, "Ce 5d": {"electrons_per_atom": 1.1, "centre_eV": -4.62, "lower_mark_eV": -6.5, "upper_mark_eV": -2.7}, "Ce 4f": {"electrons_per_atom": 1.2, "centre_eV": -0.32, "lower_mark_eV": -3.2, "upper_mark_eV": 0.0}, "Nb 4d": {"electrons_per_atom": 2.5, "centre_eV": -5.69, "lower_mark_eV": -7.1, "upper_mark_eV": -3.9}, "O 2p": {"electrons_per_atom": 4.9, "centre_eV": -4.18, "lower_mark_eV": -6.5, "upper_mark_eV": -2.5}}, "shares_within_0.3_eV_of_the_valence_band_top_percent": {"Ce 4f": 96, "O 2p": 3, "Nb 4d": 2}, "shares_within_0.3_eV_of_the_conduction_band_bottom_percent": {"Nb 4d": 90, "O 2p": 8, "Ce 5d": 1, "the rest": 1}, "shares_of_the_highest_filled_state_percent": {"Ce 4f": 97, "O 2p": 3}, "shares_of_the_lowest_empty_state_percent": {"Nb 4d": 93, "O 2p": 5, "Ce 5d": 1, "the rest": 1}, "other_spins_edge_below_the_valence_band_top_eV": 1.86, "other_spins_edge_above_the_conduction_band_bottom_eV": 0.01, "top_and_bottom_have_opposite_spins": false}, "ground_state": {"method": "r²SCAN+U", "program": "dft", "energy_above_hull_meV_per_atom": 0, "magnetic_order": "ferromagnetic", "kind_of_order_is_decided_in_this_method": false}, "notes_on_the_results": {"notes": ["The highest energy at which K 3p holds most of the states is −13.33 eV, and the next band begins 5.90 eV above that.", "The remaining notes are on the crystal's structure and ground state.", "The magnetic order is undecided, since the lowest states are too close to rank with confidence.", "The gap depends on the order: in r²SCAN+U and on the same k-points, another state, with opposed spins and no net moment, has a gap that is 0.05 eV wider.", "The electrons with a U may settle in several states, and this is the lowest that a search found in this cell."]}, "run_times": {"this_property": ["r²SCAN+U single point with density of states (46 atoms, 72 k-points, 350-point k-mesh for the density of states, spin-polarised): 6.4 min on 16 vCPUs (Intel Xeon)."]}}